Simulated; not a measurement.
{"formula": "Ti4GaSnC2", "space_group": "P-6m2", "property": "electric field gradients and quadrupole couplings", "method": {"name": "r²SCAN", "program": "dft", "known_error": "In our tests on 74 crystals, 83 quadrupole couplings of various elements lay typically 10% from the measured ones, and within 25% four times in five, though small ones can be far off."}, "notes": ["The gradients are for atoms at rest. Vzz is the tensor's principal value of largest size. A coupling is the size of eQVzz/h, for the isotope's tabulated quadrupole moment Q (Stone, IAEA, INDC(NDS)-0833, 2021). A site's number counts its element's sites in the structure's order.", "Spin–orbit coupling is left out, which can move the gradients at and beside Sn. In our tests it moved some heavy elements' by next to nothing, and Bi's in Bi₂Se₃ by over half."], "caution": "Some of these results are doubtful; see the notes after them.", "structure": {"cell": {"a": 3.119, "c": 13.517}, "sites": [["Ti", "2g", 0, 0, 0.327], ["Ti", "2h", "1/3", "2/3", 0.1604], ["Ga", "1a", 0, 0, 0], ["Sn", "1d", "1/3", "2/3", 0.5], ["C", "2i", "2/3", "1/3", 0.2438]], "relaxed_in": "r²SCAN", "starting_structure": "a calculated one from the Open Quantum Materials Database"}, "values": {"sites": {"Ti1": {"Vzz_1e21_V_per_m2": 2.53, "asymmetry": 0.0, "isotope": "49Ti", "quadrupole_coupling_size_MHz": 15.1, "highest_NQR_line_MHz": 3.23}, "Ti2": {"Vzz_1e21_V_per_m2": 1.91, "asymmetry": 0.0, "isotope": "49Ti", "quadrupole_coupling_size_MHz": 11.4, "highest_NQR_line_MHz": 2.44}, "Ga": {"Vzz_1e21_V_per_m2": -15.7, "asymmetry": 0.0, "Vzz_axis": "along c", "isotope": "69Ga", "quadrupole_coupling_size_MHz": 65.1, "highest_NQR_line_MHz": 32.6}, "Sn": {"Vzz_1e21_V_per_m2": -29.8, "asymmetry": 0.0}, "C": {"Vzz_1e21_V_per_m2": 0.17, "asymmetry": 0.0}}}, "ground_state": {"method": "r²SCAN", "program": "dft", "energy_above_hull_meV_per_atom": 2, "magnetic_order": "none"}, "notes_on_the_results": {"notes": ["By Löwdin's projections, Ga's p orbital along the axis of Vzz holds 1.08 electrons, and the two across it 0.65 each on average. These counts move charge from anions to cations, so they compare only between sites with like neighbours, and to about 0.03 electron. In our tests such counts followed large changes of a gradient, but not always those of about 10%.", "At Ti1, Ti2, Sn and C, a coarser mesh of k-points may change the gradient by up to a quarter, or by 0.04 × 10²¹ V/m² where it is small."]}, "run_times": {"this_property": ["r²SCAN single point with electric field gradients (8 atoms, 4,056 k-points): 17 s on 16 vCPUs (AMD EPYC).", "r²SCAN single point with electric field gradients (8 atoms, 2,000 k-points): 34 s on 4 vCPUs (AMD EPYC).", "r²SCAN single point (8 atoms, 1,024 k-points): 29 s on 4 vCPUs (AMD EPYC).", "Together these used 8.7 vCPU-minutes."]}}